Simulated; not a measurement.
{"formula": "TiAg3Zn4", "space_group": "P4/mmm", "property": "magnetic ground state among collinear orders", "method": {"name": "r²SCAN", "program": "dft", "known_error": "On metals with no moment on V to Ni or in an f shell in our tests, it told rightly whether a magnet has a net moment or is an antiferromagnet in 4 of 7, gave moments to 7 of 18 that have no magnetic order, and made weak magnets' moments several times too large. Its competing phases and elements may have used any of our builds. Put on one zero, their energies agreed within 0.13 meV per atom in nine of ten, but about one magnetic run in fifty ended in another state."}, "notes": ["The moments are spins alone, and a site's is that within a sphere whose radius is about 0.4 of its atom's shortest bond.", "r²SCAN can give a metal moments that are too large, or that the real one lacks, and can choose the wrong order."], "caution": "Some of these results are doubtful; see the notes after them.", "structure": {"cell": {"a": 2.891, "c": 14.856}, "sites": [["Ti", "1a", 0, 0, 0], ["Ag", "1b", 0, 0, 0.5], ["Ag", "2g", 0, 0, 0.25], ["Zn", "2h", 0.5, 0.5, 0.1259], ["Zn", "2h", 0.5, 0.5, 0.3741]], "relaxed_in": "r²SCAN", "starting_structure": "a calculated one from the Alexandria database"}, "values": {"magnetic_order": "antiferromagnetic", "kind_of_order_is_decided_in_this_method": false, "net_moment_μB_per_formula_unit": 0.0, "site_moments_μB": {"Ti": [0.77, -0.77]}, "list_of_orders": [{"order": "parallel spins", "energy_meV_per_magnetic_atom": 0}, {"order": "the ground state's order (spins opposed in none of the Ti–Ti pairs at 2.89 Å and all at 14.86 Å)", "energy_meV_per_magnetic_atom": 5.8}, {"order": "spins opposed in 1/4 of the Ti–Ti pairs at 2.89 Å and none at 14.86 Å", "energy_meV_per_magnetic_atom": 8.0}, {"order": "spins opposed in 1/4 of the Ti–Ti pairs at 2.89 Å and half at 14.86 Å", "energy_meV_per_magnetic_atom": 14.0}, {"order": "spins opposed in all of the Ti–Ti pairs at 2.89 Å and none at 14.86 Å (0.5 μB on Ti)", "energy_meV_per_magnetic_atom": 65}]}, "ground_state": {"method": "r²SCAN", "program": "dft", "energy_above_hull_meV_per_atom": 43}, "notes_on_the_results": {"notes": ["By their coarse meshes of k-points, the list's energies can be several meV off.", "The magnetic order is undecided, since the lowest states are too close to rank with confidence. One of them has a net moment of 1.0 μB per formula unit, and the values are for another. Spins are parallel out to 14.74 Å, and opposed in all of the Ti–Ti pairs at 14.86 Å and in all at 15.14 Å. The spins form alternating (001) layers, 14.9 Å apart.", "This is the lowest state found from ten collinear starts. The list's distances and energies, per Ti, are from rougher runs with fewer k-points, on the structure relaxed from parallel spins. With the full k-points, and relaxed only where that promised a gain, this state lies 0.9 meV per Ti below parallel spins. Relaxing this order promised next to no gain, so its structure is the one to which the parallel start relaxed. The list leaves out further states, from +26 up."]}}